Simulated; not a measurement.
{"what": "Modifying a surface, as before an etch: O replaced by 2 F, on a rearranged form of fluorinated monoclinic HfO₂(-111), with F", "coverage": "4 exchanges in the cell, which is 3.1 per nm², or 4/3 for each (1×1) cell of the unreconstructed face", "series": "The coverage changes, through 1, 2, 3, 4 and 6 in the cell.", "method": "Plane-wave PAW DFT in our DFT code, with a smooth cutoff centred on 570 eV, a Γ-centred 2×2 mesh, a dipole correction, and Gaussian smearing of 0.02 eV, extrapolated to zero. Slabs and gases were relaxed in r²SCAN+rVV10. RPBE, rev-vdW-DF2 and HSE06 are single points on the r²SCAN+rVV10 structures and lattice, and of those only rev-vdW-DF2 has dispersion. The cell keeps the untreated lattice, so a modified layer can be strained. Energies have no zero-point, thermal or spin–orbit terms, and none is a barrier. Each slab's energy had a search for lower electronic states, spin-polarised ones included (a lighter one in HSE06). Each gas is the lowest of a few shapes, in each functional's own lowest spin, which needn't be the measured ground state.", "starting_surface": "Hf₃₆F₄₈O₄₈, over 131.0 Å². The slab was cut from the bulk crystal, with 3 trilayers, of which the lowest is held. Some of the top layer's O were each exchanged for two F, at places that were sought with the learned potential PET-MAD and ranked in r²SCAN+rVV10. That layer is an oxyfluoride, with about a quarter of the F below the surface. Its back has the same ending, which is held too. All that, and any count in its name, describes the surface as it was first made. A further search with nothing added, on learned potentials and then in DFT, found a rearranged form, which is the start here. Its energy against the first, in eV a cell, is -1.99 in r²SCAN+rVV10, -4.45 in RPBE and -2.62 in rev-vdW-DF2. Back bonds broken: 9 Hf–O and 16 Hf–F. New ones: 8 Hf–F and 11 Hf–O. Some F has gone into the slab, down to 2.5 Å under the first form's top cation. Atoms other than H, N, O, S and halogens that lie over 1.2 Å from the first places that they best match: 1 Hf (up to 6.4 Å; 1 lifted, by up to 2.9). Its top, from which heights count, lies 2.3 Å above the first form's. A real surface needn't have this form.", "search": "Basin hopping with short anneals, on the learned potentials PET-MAD-XS and PET-MAD-S (1.6), which have no spin, tried 6,985 structures, with the added atoms on the surface, in its bonds and beneath it. From the lowest, 400 more were tried on another learned potential. The lowest from a search that began on the surface as it was first made was a start and a candidate too. The lowest structures on like materials were also tried here, first on a learned potential. The surface's own atoms could move, but none was added or lost beyond the exchange, which fixes only the net composition. A structure didn't count if a molecule had come off, if two like added atoms had bonded, if one lay among the held atoms, or if it stood over 6 Å above the starting top. DFT calculated 21 of them and relaxed 18, with PET-MAD-S choosing the optimiser's steps. The lowest in this cell needn't be the real surface's form, nor one that it can reach.", "known_errors": "This surface's values haven't been checked against measurements. On elemental metals, r²SCAN+rVV10 overbound 14 measured adatoms by a mean 12% of their bonds (0.41 eV), and RPBE erred by 5%. Against nine measured enthalpies of reactions among main-group gases, the bare electronic energies were off by a mean 2% (0.16 eV) in r²SCAN+rVV10, 8% in RPBE, 5% in rev-vdW-DF2 and 2% in HSE06. Against four of tungsten's fluorides, which also lack spin–orbit coupling, r²SCAN+rVV10 overbound by a mean 7% (0.9 eV). Removal energies haven't been checked against measurements, and aren't etch rates. They can jump by several eV between coverages, with how well the hole heals. Of about 1,600 whose remaining atoms another calculation also reached, a fifth were over 10% lower with the rest in its lowest known form. RPBE's removal energies can be far below the others'. In one test each on Si, TiN and HfO₂, relaxing the slabs in RPBE at its own volume raised them by 1, 5 and 19% (up to 0.65 eV), which closed under a fifth of that difference. A second search, twice as hard and from another seed, ended over 0.05 eV a cell above or below the first in 3 of 78 plain overlayers, and in 33 of 76 rebuilt layers. Those 33 differed by a median 3% of the mean reaction energy (0.04 eV), and four by over 10%. On the same structures and one k-point, VASP differed from our DFT code by a mean 0.7% in both 173 reaction energies (0.01 eV) and 100 removal energies (0.03 eV). Lower structures can still have been missed. A rebuilt layer's shift of levels depends on the structure that its search ended in, which all the methods share. In 76 such layers a second search moved it by a mean 22% (0.24 eV) in r²SCAN+rVV10, and by up to 2 eV, with a change of sign. It moved 78 plain overlayers' shifts by a mean 4%, and seven of those by 0.05 to 0.5 eV.", "lowest_structure_in_r²SCAN+rVV10": "Back bonds broken in the cell, besides those of the atoms that were exchanged: 3 (2 of them to the starting surface's bridging OH, NHₓ or F). Added atoms that lie beneath a neighbour: 2. Atoms other than H, N, O, S and halogens that lie over 1.2 Å from the starting places that they best match: 1 Hf (up to 4.9 Å; 1 lifted by over 1.5 Å, and at most 2.8). New bonds among the surface's own atoms: 1 Hf–F.", "reaction_energies_eV (negative is downhill)": [{"reaction": "O(surface) + 2 HF(g) → 2 F(surface) + H₂O(g)", "mean_from_the_starting_surface": {"r²SCAN+rVV10": -1.38, "RPBE": -1.03, "rev-vdW-DF2": -1.17, "HSE06": -1.22}, "methods_on_its_sign": "they agree", "mean_from_3_to_4_in_the_cell": {"r²SCAN+rVV10": -1.23, "RPBE": -0.76, "rev-vdW-DF2": -1.0, "HSE06": -1.01}}, {"reaction": "O(surface) + F₂(g) → 2 F(surface) + 1/2 O₂(g)", "mean_from_the_starting_surface": {"r²SCAN+rVV10": -4.52, "RPBE": -4.07, "rev-vdW-DF2": -4.16, "HSE06": -4.42}, "methods_on_its_sign": "they agree"}], "taking_off_an_atom": {"about": "The energy to take one atom of the surface into the gas, alone or with ligands from within 5 Å. PET-MAD-S ranked up to 12 unlike atoms that have enough within that reach, mostly with only their own and the nearest others, and DFT relaxed what the easiest of those left behind. That had no further search, so each value is an upper bound on its reaction's energy in this cell. A lone atom was taken from a modified site. Bonds and moves are net changes, since a like atom can drop into the hole. Only these products were tried.", "from_this_surface": [{"leaves_as": "HfF₄(g)", "its_unpaired_electrons_in_r²SCAN+rVV10": 0, "energy_eV": {"r²SCAN+rVV10": 2.53, "RPBE": 0.46, "rev-vdW-DF2": 1.86, "HSE06": 1.58}, "methods_on_the_sign": "they agree", "bonds_cut": {"Hf–F": 5}, "net_bonds_gained_by_the_rest": {"Hf–F": 1}, "its_ligands": "It had 4 of its 4 ligands already.", "atoms_tried": 2, "largest_move_of_the_rest_Å": 3.42}]}, "the_modified_layer": {"about": "All in r²SCAN+rVV10, as means over each group. For the surface's own atoms, two numbers are the values before and after the modification. Bonds are judged by distance. A back bond joins two of the starting surface's atoms, other than H and terminal groups, and counts as broken once it's 25% longer or another atom has gone into it. ICOHP (more negative for a stronger covalent bond, and not a bond energy) and the bond order ICOBI come from our DFT code's own, still provisional projection, and compare only between bonds of the same elements. Bader's charges are left out where their basins are in doubt. Löwdin's depend on the projection, and show only trends. The starting surface already has atoms like the added ones, so which count as added, here and in the structure, goes only by matching their places, and differs from the net change. That also counts any contact that has only slipped across our limit for a bond, with hardly a move.", "added_atoms": [{"atoms": "3 F, bonded to 2 Hf", "height_over_those_Å": 0.22, "Bader_charge_e": -0.74, "Löwdin_charge_e": -0.41, "F–Hf": {"length_Å": 2.088, "range_Å": [2.04, 2.18], "ICOHP_eV": -4.32, "ICOBI": 0.44}}, {"atoms": "2 F, bonded to 1 Hf", "height_over_those_Å": 1.02, "Bader_charge_e": -0.67, "Löwdin_charge_e": -0.4, "F–Hf": {"length_Å": 1.876, "ICOHP_eV": -7.62, "ICOBI": 0.91}}, {"atoms": "1 F, bonded to 2 Hf, with at least one of those over 0.6 Å above it", "height_over_those_Å": 0.13, "Bader_charge_e": -0.77, "Löwdin_charge_e": -0.46, "F–Hf": {"length_Å": 2.112, "ICOHP_eV": -4.08, "ICOBI": 0.4}}, {"atoms": "1 F, bonded to 3 Hf", "height_over_those_Å": 1.26, "Bader_charge_e": -0.76, "Löwdin_charge_e": -0.46, "F–Hf": {"length_Å": 2.289, "range_Å": [2.26, 2.34], "ICOHP_eV": -2.54, "ICOBI": 0.27}}, {"atoms": "1 F, bonded to 3 Hf, with at least one of those over 0.6 Å above it", "height_over_those_Å": 0.32, "Bader_charge_e": -0.78, "Löwdin_charge_e": -0.45, "F–Hf": {"length_Å": 2.256, "range_Å": [2.19, 2.37], "ICOHP_eV": -2.83, "ICOBI": 0.28}}], "net_change_in_the_count_of_F_atoms, by_their_bonds_to_atoms_other_than_H": {"F with 1": -1, "F with 2": 7, "F with 3": 2}, "lowest_and_highest_added_atom_over_the_starting_top_Å": [-5.25, 0.4], "mean_distance_to_the_nearest_like_added_atom_Å": {"F": 2.8}, "the_surface's_atoms": [{"atoms": "4 Hf, bonded to 1 F of the added atoms", "rise_Å": 0.22, "Bader_charge_e": [2.79, 2.82], "change_of_Löwdin_charge_e": 0.05, "back_bonds_an_atom": {"before": 5.8, "kept": 5.0, "broken": 0.2, "lost_in_the_exchange": 0.5}, "kept_back_bonds": {"to": "F, O", "length_Å": [2.146, 2.141], "ICOHP_eV": [-4.11, -4.2], "ICOBI": [0.459, 0.473]}}, {"atoms": "2 Hf, bonded to 2 F of the added atoms", "rise_Å": 0.03, "Bader_charge_e": [2.8, 2.85], "change_of_Löwdin_charge_e": 0.06, "back_bonds_an_atom": {"before": 7.0, "kept": 5.5, "lost_in_the_exchange": 1.5}, "kept_back_bonds": {"to": "F, O", "length_Å": [2.194, 2.166], "ICOHP_eV": [-3.66, -3.85], "ICOBI": [0.406, 0.425]}}, {"atoms": "1 lifted Hf, bonded to 2 F of the added atoms", "rise_Å": 2.84, "Bader_charge_e": [2.77, 2.87], "change_of_Löwdin_charge_e": 0.19, "back_bonds_an_atom": {"before": 6.0, "kept": 0.0, "broken": 2.0, "lost_in_the_exchange": 4.0, "new": {"F": 1.0}}}, {"atoms": "2 Hf, bonded to 3 F of the added atoms", "rise_Å": 0.0, "Bader_charge_e": [2.77, 2.84], "change_of_Löwdin_charge_e": 0.09, "back_bonds_an_atom": {"before": 6.5, "kept": 4.5, "lost_in_the_exchange": 2.0}, "kept_back_bonds": {"to": "F, O", "length_Å": [2.149, 2.117], "ICOHP_eV": [-4.06, -4.42], "ICOBI": [0.452, 0.501]}}], "broken_back_bonds_in_the_cell": 3}, "levels_eV": {"about": "The edges are the highest filled and lowest empty levels on the mesh, from the vacuum over the top face. The whole slab's are often states of its untreated back, so the upper half's take only levels with a third or more of their weight above about the starting slab's middle, and can jump by 1 eV or more as a level crosses that share. They are a thin slab's, which may be surface states, and aren't the bulk's ionisation energy or electron affinity.", "edges": {"r²SCAN+rVV10": {"before": {"whole_slab": [-9.97, -5.12], "upper_half": [-9.97, -4.01]}, "after": {"whole_slab": [-9.95, -4.93], "upper_half": [-9.95, -4.31]}}, "HSE06": {"before": {"whole_slab": [-10.9, -4.87], "upper_half": [-10.9, -3.67]}, "after": {"whole_slab": [-10.86, -4.66], "upper_half": [-10.86, -3.91]}}}, "rise_of_the_vacuum_level_over_the_held_atoms'_potential": {"r²SCAN+rVV10": -0.18, "RPBE": -0.16, "rev-vdW-DF2": -0.16, "HSE06": -0.2}}, "other_structures": {"others_that_r²SCAN+rVV10_relaxed_to_within_0.01_to_0.2_eV_a_cell": 6, "some_with_other_sites_or_bonds (which needn't be the next lowest)": [{"r²SCAN+rVV10_energy_above_this_one_eV_a_cell": 0.26, "added_atoms": "3 F bonded to 1 Hf; 3 F bonded to 2 Hf; 1 F bonded to 3 Hf; 1 F bonded to 3 Hf, with at least one of those over 0.6 Å above it. Broken bonds of the surface's own: 3. New ones: 1."}]}, "structure": {"about": "Relaxed in r²SCAN+rVV10, in Cartesian Å, and without its 57 deepest atoms.", "cell": [[11.87, 0.0, 0.0], [-4.945, 11.033, 0.0], [0.0, 0.0, 30.0]], "added": ["F 3.95 7.99 15.50", "F 0.61 9.63 14.77", "F 7.42 1.06 12.35", "F 2.25 0.10 11.87", "F 3.77 5.48 11.33", "F 3.43 1.90 10.91", "F 5.74 1.38 10.51", "F 2.24 3.77 9.85"], "others": ["F 6.26 9.72 15.16", "F 6.33 1.42 15.05", "F 3.50 10.84 14.96", "Hf 4.65 9.25 14.31", "Hf 1.60 10.98 13.92", "F 2.89 9.48 13.18", "F -1.31 3.74 13.15", "F 5.01 7.72 12.92", "F 4.77 0.52 12.89", "F 5.39 10.44 12.65", "F -3.85 8.78 12.38", "F 1.38 5.03 12.28", "F 8.25 3.47 11.96", "F 2.06 7.48 11.75", "F 1.02 9.88 11.75", "F 6.64 6.15 11.72", "F 0.42 2.54 11.68", "F -2.36 5.49 11.35", "Hf -1.47 3.56 11.30", "F -1.45 9.09 11.16", "O 9.69 1.64 10.96", "Hf -0.65 10.99 10.94", "Hf 4.89 7.13 10.90", "O 4.03 9.00 10.88", "Hf 5.13 10.70 10.62", "Hf -3.47 9.32 10.61", "Hf 1.74 5.79 10.59", "Hf 7.67 2.08 10.52", "F 6.35 8.69 10.52", "O 0.23 0.03 10.37", "F -0.14 4.86 10.31", "Hf 1.52 1.56 10.29", "F 6.49 3.84 10.20", "Hf 2.14 9.03 10.20", "Hf 7.82 5.52 10.18", "O 8.02 0.05 9.88", "F 0.70 7.49 9.82", "O -3.30 7.42 9.79", "O 8.90 3.70 9.62", "O 3.19 7.10 9.59", "O -2.26 10.90 9.57", "O 0.43 10.11 9.37", "F -0.27 2.54 9.36", "O 5.97 6.33 9.36", "O 5.17 10.27 8.61", "F 4.41 2.82 8.59", "F -1.21 6.46 8.55", "O 7.25 1.96 8.32", "O 1.58 5.54 8.25", "O -3.97 9.32 8.23", "O 1.74 1.86 8.16", "O 2.44 9.17 8.08", "O 8.02 5.53 8.04", "Hf 8.38 0.11 7.78", "Hf -2.90 7.51 7.76", "Hf 2.73 3.78 7.72", "O 9.65 1.71 7.57", "O -1.56 9.03 7.56", "O 4.01 5.32 7.53", "Hf 8.53 3.52 7.53", "Hf 2.90 7.14 7.51", "Hf -2.68 10.84 7.50", "Hf 0.37 9.66 7.36", "Hf 5.96 5.98 7.33", "O 4.84 7.77 7.29", "O -1.37 4.08 7.28", "O 4.22 0.44 7.25", "Hf -0.30 2.28 7.25", "Hf 6.14 9.33 7.10", "Hf 5.54 1.95 7.06", "Hf -0.11 5.63 7.04"]}, "run_times": ["r²SCAN+rVV10 relaxation of the starting surface in our DFT code, with other functionals' single points, 2 runs (132 atoms): 1,160 to 6,216 s each on 16 vCPUs (AMD EPYC, Intel Xeon).", "r²SCAN+rVV10 relaxations of a gas in our DFT code, with other functionals' single points, 5 runs (2 to 5 atoms): 143 to 1,851 s each on 8 vCPUs (AMD EPYC).", "r²SCAN+rVV10 relaxations with the treatment undone, in our DFT code (132 atoms): 776 s on 16 vCPUs (Intel Xeon).", "HSE06 single points in our DFT code, from r²SCAN+rVV10's states, 2 runs (132 to 136 atoms): 4,507 to 9,425 s each on 32 vCPUs (Intel Xeon).", "basin hopping on the learned potentials PET-MAD-XS and PET-MAD-S (1.6), 2 runs (136 atoms): 2,271 to 2,721 s each on 16 vCPUs (AMD EPYC).", "random changes to structures, with no calculation, 2 runs: 13 to 14 s each on 4 vCPUs (AMD EPYC).", "relaxations with a learned potential, and not DFT, 3 runs (136 atoms): 2 to 36 s each on one shared H100.", "r²SCAN+rVV10 relaxations of a coverage's candidates in our DFT code, with other functionals' single points (136 atoms): 7,023 s on 16 vCPUs (AMD EPYC).", "r²SCAN+rVV10 relaxations of the surfaces that products leave behind, in our DFT code, with other functionals' single points (131 atoms): 2,179 s on 16 vCPUs (Intel Xeon)."]}